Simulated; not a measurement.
{"formula": "CdZn3Se4", "space_group": "P-43m", "property": "electric field gradients and quadrupole couplings", "method": {"name": "r²SCAN", "program": "dft", "known_error": "In our tests on 74 crystals, 83 quadrupole couplings of various elements lay typically 10% from the measured ones, and within 25% four times in five, though small ones can be far off."}, "notes": ["The gradients are for atoms at rest. Vzz is the tensor's principal value of largest size. A coupling is the size of eQVzz/h, for the isotope's tabulated quadrupole moment Q (Stone, IAEA, INDC(NDS)-0833, 2021).", "The remaining notes are on the crystal's structure and ground state.", "The gap in r²SCAN is typically 20 to 30% too narrow, by our tests."], "caution": "The crystal's structure or ground state is in some doubt; see the notes after the results.", "values": {"sites": {"Cd": {"Vzz_1e21_V_per_m2": 0.0}, "Zn": {"Vzz_1e21_V_per_m2": -1.32, "asymmetry": 0.0, "Vzz_axis": "along ⟨100⟩", "isotope": "67Zn", "quadrupole_coupling_size_MHz": 3.89, "highest_NQR_line_MHz": 1.17}, "Se": {"Vzz_1e21_V_per_m2": -3.51, "asymmetry": 0.0}}}, "structure": {"cell": {"a": 5.783}, "sites": [["Cd", "1a", 0, 0, 0], ["Zn", "3c", 0, 0.5, 0.5], ["Se", "4e", 0.2615, 0.2615, 0.2615]], "relaxed_in": "r²SCAN", "starting_structure": "a calculated one from the Materials Project"}, "ground_state": {"method": "r²SCAN", "program": "dft", "energy_above_hull_meV_per_atom": 14, "magnetic_order": "none"}, "notes_on_the_results": {"notes": ["The remaining notes are on the crystal's structure and ground state.", "Learned potentials relaxed some other structures of this formula and put them higher, and DFT didn't calculate them, so one may still be lower."]}, "run_times": {"this_property": ["r²SCAN single point with electric field gradients (8 atoms, 256 k-points): 6 s on 4 vCPUs (AMD EPYC)."]}}